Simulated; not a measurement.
{"formula": "Ca2Ru2Ga", "space_group": "Immm", "property": "orbital make-up of the electronic states", "method": {"name": "r²SCAN, with Löwdin's projections of the states", "program": "our DFT code", "known_error": "In our tests on 61 crystals, our DFT code and VASP agreed within 0.05 eV on a centre and 1 point on a share nine times in ten, but another choice of orbitals often changes a share by 10 to 60% of itself, and typically moves a centre by 0.1 eV, or by 0.3 for an early metal's d and 0.7 for a metal's p."}, "notes": ["Our DFT code projects the states on free atoms' orbitals, made orthogonal by Löwdin's method, and our own script averages over energy, so counts and shares are approximate.", "A shell's centre is the mean energy of the middle 80% of its filled states, over all its element's atoms, and its marks are the means around their 10% and 90% points. Its count includes its share of the bonds, so a formally empty shell has one too.", "Energies are from the Fermi level, and states are counted down to −12 eV, or −17 for Ga 4s and Ga 4p. A shell may have gaps between its marks, so its centre is a mean and needn't be a level. Weight in a distant band can pull a mark far out, and the centre too.", "Densities of states are of both spins, and are converged to about 5%, except beside narrow peaks and in dips. Those at the Fermi level are averaged over about 0.1 eV, so beside a steep edge they take in its tail.", "The rest of the states lies in shells that aren't named, such as most elements' outer s, or in no orbital, as between the atoms. Most metals' empty p shells aren't projected on, so their neighbours' counts and shares take in part of that weight.", "The empty d shell of Ca is projected on for the shares, and not for the counts.", "The d shell of Ca is wide enough to take in part of the neighbours' states, so its weight at the Fermi level can be too high."], "values": {"filled_shells": {"Ru 4d": {"electrons_per_atom": 7.6, "centre_eV": -2.15, "lower_mark_eV": -3.9, "upper_mark_eV": -0.8}, "Ga 4s": {"electrons_per_atom": 1.4, "centre_eV": -6.8, "lower_mark_eV": -7.5, "upper_mark_eV": -3.1}, "Ga 4p": {"electrons_per_atom": 2.5, "centre_eV": -2.57, "lower_mark_eV": -4.0, "upper_mark_eV": -0.7}}, "states_at_the_fermi_level_per_eV_per_atom": 0.39, "mean_states_per_eV_per_atom_in_ranges_from_the_fermi_level": {"−1.5 to 0 eV": 0.96, "−0.3 to 0 eV": 0.43, "0 to 0.3 eV": 0.41, "0 to 1.5 eV": 0.73}, "shares_at_the_fermi_level_percent": {"Ru 4d": 49, "Ca 3d": 17, "Ga 4p": 13, "Ga 4s": 2, "the rest": 18}, "states_at_the_fermi_level_per_eV_per_atom_of_its_element": {"Ca 3d": 0.17, "Ru 4d": 0.48, "Ga 4s": 0.047, "Ga 4p": 0.25}}, "structure": {"cell": {"a": 4.354, "b": 5.049, "c": 9.431}, "sites": [["Ca", "4i", 0, 0, 0.3031], ["Ru", "4g", 0, 0.2654, 0], ["Ga", "2b", 0, 0.5, 0.5]], "relaxed_in": "r²SCAN", "starting_structure": "a calculated one from the Alexandria database"}, "ground_state": {"method": "r²SCAN", "program": "our DFT code", "energy_above_hull_meV_per_atom": 22, "magnetic_order": "none"}, "notes_on_the_results": {"notes": ["Within 1.5 eV of the Fermi level the density of states, per eV and atom and averaged over about 0.1 eV, is highest (1.82) at −1.15 eV. It stays above half of that from −1.63 to −0.83 eV, which reaches beyond those 1.5 eV. Within 1.5 eV of the Fermi level it is lowest (0.38) at +0.05 eV."]}, "run_times": {"this_property": ["Our DFT code, r²SCAN single point with density of states, 2 runs (5 atoms, 9×9×9 k-mesh, 17×17×17 k-mesh for the density of states): 18 to 21 s each on 16 vCPUs (AMD EPYC).", "Of these, the runs added for the analysis of the shells (methods run: r²SCAN) used 4.8 vCPU-minutes.", "Of these, the runs added for the analysis of the Fermi level (methods run: r²SCAN) used 5.6 vCPU-minutes.", "A calculation may also rest on runs that weren't added for it."]}}